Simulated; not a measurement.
{"formula": "CaSc2TiO6", "space_group": "R3", "property": "point defect", "of": {"defect": "F on O's site", "site": ["O", "9b", 0.0786, 0.7088, 0.2828]}, "method": {"name": "r²SCAN supercell at one k-point, searched from several starting structures in PBEsol, corrected for its size, and set against HSE06's band edges", "program": "VASP 6.6.1, with our DFT code for the band edges and the permittivity, and pydefect 0.10.1 for the correction"}, "notes": ["Charges from +1 to −1 were calculated, in a supercell of 60 atoms whose images lie 9.5 Å apart. There, at one mean-value k-point, away from Γ, VASP relaxed eleven defect structures with PBEsol, and then, with r²SCAN, the best at each charge that the defect held. A relaxation stops, often at its first step in the second functional, once it is predicted to gain under 4 meV more in the first or 8 meV in the second, and that gain is counted. One that runs out of steps may have up to 50 meV left. The size correction (after Kumagai and Oba) uses a static permittivity of 21 to 22 by axis. Of two sites it is on the one that is lowest at a charge of +1, by 0.24 eV in PBEsol. Its other charges were started only there, and on another site its levels may differ.", "Only the nearest neighbours are listed, so longer bonds may be left out. In such a compound of Ti, HSE06's gap may be too wide as well as too narrow, and the levels' depths err with it. The edges' error also passes into the formation energies of charged states, and of those with a shallow or localised carrier.", "The remaining notes are on the crystal's structure and ground state.", "In a wide-gap oxide of Ti, V, Nb, Ta, Mo or W, the gap in r²SCAN is typically 0 to 15% below the measured edge of absorption, by our tests."], "caution": "Some of these results are doubtful; see the notes after them.", "structure": {"cell": {"a": 5.356, "c": 14.302}, "sites": [["Ca", "3a", 0, 0, 0], ["Sc", "3a", 0, 0, 0.2195], ["Sc", "3a", 0, 0, 0.7236], ["Ti", "3a", 0, 0, 0.5177], ["O", "9b", 0.0182, 0.3345, 0.1246], ["O", "9b", 0.0786, 0.7088, 0.2828]], "relaxed_in": "r²SCAN", "starting_structure": "a calculated one from the Alexandria database"}, "values": {"host_band_gap_eV": 5.21, "stable_charges": [1, 0], "further_charges_may_be_stable": true, "transition_levels": [{"charges": "+1/0", "above_valence_band_eV": 4.08, "below_conduction_band_eV": 1.13, "kind": "electron localised at the defect"}], "formation_energy_with_fermi_level_at_valence_band_top_eV": {"+1": -3.64, "0": 0.44}, "formation_energy_with_fermi_level_in_mid_gap_eV": -1.04, "growth_for_these_energies": {"favours_the_defect": "most", "chemical_potentials_from_elements_at_0_K_eV": {"F": -5.16, "O": -4.6}, "in_equilibrium_with": ["the phases into which the crystal would decompose, in its place", "solid CaTiO₃ from the Materials Project", "solid CaF₂ from the Materials Project", "solid TiO from the Materials Project"]}, "unpaired_electrons": {"+1": 0, "0": 1}, "capture_of_a_carrier": {"charge_before": 0, "captures": "hole", "zero_phonon_line_eV": 4.08, "relaxation_energy_eV": 1.07, "mean_phonon_energy_meV": 72, "huang_rhys_factor": 15.0, "classical_barrier_to_nonradiative_capture_eV": 2.1, "emission_peak_if_radiative_eV": 3.0, "emission_width_at_300_K_eV": 0.7}}, "ground_state": {"method": "r²SCAN", "program": "our DFT code", "energy_above_hull_meV_per_atom": 74, "magnetic_order": "none"}, "notes_on_the_results": {"notes": ["Aligned by the mean electrostatic potential, HSE06's valence-band top lies 0.70 eV below r²SCAN's, and its conduction-band bottom 0.61 eV above r²SCAN's, whose gap is 3.90 eV with the supercell's settings. Unless it is said below, a deep level stays put while those edges move, so its depth changes by that edge's shift.", "At the level (+1/0) the electron is localised on a single Ti (one with 1 F and 5 O neighbours). Its energy is taken from the orbital that it fills, in the distorted cell with that orbital empty, since r²SCAN would spread it out, and moves with the conduction-band bottom from r²SCAN to HSE06. It isn't known whether the defect can turn negative, since no starting structure put a second electron into the first one's distortion.", "At a charge of +1, it has 2 Sc at 2.12 to 2.30 Å, 1 Ca at 2.23 Å and 1 Ti at 2.32 Å, where O had 2 Sc at 2.02 to 2.14 Å, 1 Ti at 2.05 Å and 1 Ca at 2.24 Å. At a charge of 0 the defect has the localised electron. 85% of its orbital is on one Ti. The Ti's 5 bonds to O, of 1.84 to 2.03 Å, lengthen by between 0.01 and 0.15 Å, and its bond to F, of 2.32 Å, shortens by 0.04 Å.", "These energies put the crystal 74 meV per atom above its competing phases of other formulas, so it is taken as level with them, which narrows the chemical potentials' range or fixes them.", "At a charge of 0 the defect can capture a hole from the valence-band top, which frees 4.08 eV. The atoms then move, by 1.4 amu^½ Å in mass-weighted distance, and give 1.07 eV to phonons, so the emission peaks at 3.00 eV. Of that relaxation, 0.36 eV is the correction for the cell's size, mostly for the ions' polarisation beyond it. The motion and its forces are only those within the cell. By the forces that set off that motion, the phonons' mean energy is 72 meV, and so the Huang–Rhys factor is 15. That makes the band 0.65 eV wide at half its height in the cold, and 0.70 eV at 300 K. The two states' parabolas cross 2.1 eV up, which is the classical barrier to capture without light. Any error in HSE06's gap passes into these energies. Stiff modes rule the phonons' mean energy, so the Huang–Rhys factor is a lower bound. The hole is taken from its band's edge, though by this method it first traps itself in this crystal, by 0.67 eV, which would lower the zero-phonon line by as much. In our tests in GaN, this method's emission peaks were 0.15 to 0.9 eV too low.", "At a charge of −1 the extra electrons spread widely from each of the search's usual starting structures that settled in PBEsol, whose conduction band lies too low. A DX centre isn't ruled out.", "By this method an electron also traps itself in the perfect crystal, by 0.83 eV, so no more than the rest of its depth binds it to the defect.", "F₂ and O₂ are taken as no richer than at 1000 K and 1 bar, and all else is at 0 K. With the Fermi level less than 3.64 eV above the valence-band top its energy is below zero, so it would form until it had pushed the Fermi level back. No growth is in equilibrium with so unstable a crystal. Its own atoms' chemical potentials are on average 0.07 eV higher than those that are used, and one element's may be many times that, which would shift the formation energies, but not the levels."], "on_the_method": {"known_error": "Twenty donors' levels were 0.15 eV from measured ones on average, but the seven deeper than 0.1 eV were 0.4 off and the worst 1.4; formation energies were 0.5 eV off for Schottky and Frenkel pairs, nearly all in halides, and a like calculation of neutral oxygen vacancies was 0.8 eV off."}}, "run_times": {"this_property": ["Our DFT code, r²SCAN single point (10 atoms, 98 k-points): 8 s on 4 vCPUs (Intel Xeon).", "Our DFT code, HSE06 single point with band energies (10 atoms, 50 k-points, bands at 3 k-points): 33 s on 16 vCPUs (AMD EPYC).", "Our DFT code, r²SCAN single point with band energies (10 atoms, 196 k-points, bands at 4 k-points): 16 s on 4 vCPUs (AMD EPYC).", "Our DFT code, r²SCAN DFPT Γ-point phonons, permittivity and Born charges with their ground state (10 atoms, 98 k-points, further k-points of its own for the field's response): 20 s on 16 vCPUs (AMD EPYC).", "pydefect, finite-size charge corrections, 15 runs: 2 to 3 s each on 4 vCPUs (AMD EPYC), summing to 33 s.", "Its runs, timed or not, include those on the perfect crystal, and any on an element, but not those behind its hull of competing phases."]}}